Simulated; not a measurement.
{"formula": "Ag4SbSe", "space_group": "P4/mmm", "property": "optical response and colour of a metal", "method": {"name": "r²SCAN", "program": "dft", "known_error": "In our tests on 21 metals, its reflectance near 633 nm missed the measured one by 4 percentage points in the median, but by 19 to 28 in copper, TiN and AuAl₂, and in an earlier test by 38 in VN."}, "notes": ["The spectrum is that of independent particles, without local fields or spin–orbit coupling. The free electrons' damping isn't calculated, but taken as 0.1 eV. The transitions between bands are smeared by 0.1 eV, and their lifetimes, which would smooth peaks and dips, are left out.", "A reflectance is a flat surface's at normal incidence, and the colour is that of its mirror reflection in daylight. They and ε are means over polarisations. The film is free-standing and has that mean ε, and the sunlight is AM1.5G. The sphere is far smaller than the wavelength, and a value for a range is a mean over photon energy. The dip is the lowest clear local minimum from 390 to 750 nm, and its place is only rough.", "r²SCAN puts the filled d bands of Ag too high, so any transitions from them begin too low, in a true metal by some tenths of an eV.", "The lowest plasmon is taken as the first energy at which ε₁ rises through zero with an ε₂ under 2, or under 5 if that zero is sharp. The strongest peak of energy loss can lie far higher. Over 8 eV ε₁ often grazes zero, so the plasmon can be many eV wide, and another zero could have counted. Its energy hasn't been tested against measurement."], "values": {"unscreened_plasma_energy_of_free_electrons_eV": 3.64, "least_unscreened_plasma_energy_over_polarisations_eV": 1.87, "polarisation_of_plasmon_and_onset": "across c", "lowest_plasmon_eV": 11.97, "interband_onset_eV": null, "reflectance_percent": {"450 nm": 33, "550 nm": 35, "633 nm": 40, "650 nm": 41}, "permittivity_at_633_nm": {"ε1": 1.7, "ε2": 12}, "dip_in_reflectance": {"wavelength_nm": 420, "reflectance_percent": 32}, "interband_ε2": {"0.5 eV": 6.5, "0.75 eV": 7.9, "1 eV": 11, "1.25 eV": 13, "1.5 eV": 15, "2 eV": 12, "3 eV": 7.5, "5 eV": 6.8}, "colour_CIELAB": {"L*": 66, "a*": 3, "b*": 4, "C*": 5}, "sunlight_absorbed_by_an_opaque_piece_percent": 55, "daylight_through_a_10_nm_film_percent": 40, "width_of_hyperbolic_range_eV": 0.43, "absorption_of_a_small_sphere_in_water_um2_per_um3": {"400 to 700 nm": 17, "700 to 1350 nm": 10}, "mean_interband_ε2_from_800_to_2500_nm": 11}, "structure": {"cell": {"a": 4.247, "c": 7.42}, "sites": [["Ag", "4i", 0, 0.5, 0.2544], ["Sb", "1a", 0, 0, 0], ["Se", "1d", 0.5, 0.5, 0.5]], "relaxed_in": "r²SCAN", "starting_structure": "a calculated one from the Alexandria database"}, "ground_state": {"method": "r²SCAN", "program": "dft", "energy_above_hull_meV_per_atom": 87, "magnetic_order": "none"}, "notes_on_the_results": {"notes": ["The free electrons' plasma energy is 3.64 eV (4.3 across c and 1.9 along c). The plasmon is given for light polarised across c, where the crystal conducts best. That polarisation's ε₁ first rises through zero at 1.43 eV, but with an ε₂ of 8.3 that is too damped to count as a plasmon. The lowest zero that is sharp, or has little loss, is the plasmon at 11.97 eV.", "Up to 8 eV, the mean ε₂ of the transitions between bands has local peaks of 16 at 1.6 eV and 11 at 3.5 eV. For light polarised across c, the ε₂ of the transitions between bands is already over 1 at 0.3 eV, the lowest energy that is looked at, so no onset is given. A clear window, in which it stays under 1 just above the plasmon, is looked for only where the plasmon lies under 5 eV.", "At 633 nm, by axis, ε is 1.1 + 7.2i across c and 2.8 + 22i along c. Depending on the polarisation, it reflects 34% across c and 54% along c, a contrast of 20 points.", "The absorption of a small sphere of it in water has no strong, clear peak between 0.5 and 5 eV, but rises to 60 μm² per μm³ by 5 eV. The sphere's plasmon needs ε₁ near −3.5 and a small ε₂.", "From 0.44 eV to 0.87 eV the crystal is hyperbolic: ε₁ is negative for one polarisation and positive for another, and in both larger in size than ε₂. The loss matters least at 0.62 eV, where ε is −33 + 14i across c and 19 + 8.4i along c. Its lower end is set by the positive ε₁, and just beyond it ε is 9.5 + 10i along c. Its upper end is set by the negative ε₁, and just beyond it ε is −10 + 11i across c."]}, "run_times": {"this_property": ["r²SCAN single point with independent-particle optics (6 atoms, 392 k-points, 196-point k-mesh for the optics, 93 bands, k·p interpolation between the k-points): 43 s on 4 vCPUs (Intel Xeon)."]}}